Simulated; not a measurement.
{"formula": "Na5Nb2F13", "space_group": "C2/m", "property": "magnetic ground state among collinear orders", "method": {"name": "r²SCAN", "program": "dft", "known_error": "On insulators without a U in our tests, it told rightly whether a magnet has a net moment or is an antiferromagnet in 124 of 135, missed measured ordered moments by 0.4 μB on average, and gave an order to 9 of 22 that really have none. Its competing phases and elements may have used any of our builds. Put on one zero, their energies agreed within 0.13 meV per atom in nine of ten, but about one magnetic run in fifty ended in another state."}, "notes": ["The moments are spins alone, and a site's is that within a sphere whose radius is about 0.4 of its atom's shortest bond. That holds only a third to three quarters of a 4d or 5d ion's spin."], "caution": "Some of these results are doubtful; see the notes after them.", "structure": {"cell": {"a": 11.402, "b": 5.492, "c": 8.328, "beta": 96.83}, "sites": [["Na", "2a", 0, 0, 0], ["Na", "4i", 0.1631, 0, 0.4268], ["Na", "4i", 0.2789, 0, 0.8511], ["Nb", "4i", 0.4266, 0, 0.2582], ["F", "2d", 0, 0.5, 0.5], ["F", "8j", 0.0578, 0.257, 0.2474], ["F", "8j", 0.1339, 0.2735, 0.9267], ["F", "8j", 0.182, 0.2597, 0.6448]], "relaxed_in": "r²SCAN", "starting_structure": "a calculated one from the Open Quantum Materials Database"}, "values": {"magnetic_order": "antiferromagnetic", "kind_of_order_is_decided_in_this_method": true, "net_moment_μB_per_formula_unit": 0.0, "site_moments_μB": {"Nb": [0.5, -0.5]}, "list_of_orders": [{"order": "the ground state's order (spins opposed in all of the Nb–Nb pairs at 4.18 Å, all at 4.80 Å, all at 5.49 Å and half at 6.18 Å)", "energy_meV_per_magnetic_atom": -8.1}, {"order": "spins opposed in all of the Nb–Nb pairs at 4.18 Å, all at 4.80 Å, none at 5.49 Å and all at 6.18 Å", "energy_meV_per_magnetic_atom": -7.9}, {"order": "spins opposed in all of the Nb–Nb pairs at 4.18 Å, all at 4.80 Å, none at 5.49 Å and none at 6.18 Å", "energy_meV_per_magnetic_atom": -7.8}, {"order": "spins opposed in all of the Nb–Nb pairs at 4.18 Å, none at 4.80 Å, all at 5.49 Å and half at 6.18 Å", "energy_meV_per_magnetic_atom": -7.6}, {"order": "parallel spins", "energy_meV_per_magnetic_atom": 0}]}, "ground_state": {"method": "r²SCAN", "program": "dft", "energy_above_hull_meV_per_atom": 1}, "notes_on_the_results": {"notes": ["By their coarse meshes of k-points, the list's energies can be several meV off.", "Spins are opposed in all of the Nb–Nb pairs at 4.17 Å and in all at 4.80 Å. The pairs that F bridges at over 140° are Nb–F–Nb at 4.17 Å (180°), all opposed.", "This is the lowest state found from 13 collinear starts. The list's distances and energies, per Nb, are from rougher runs with fewer k-points, on the structure relaxed from parallel spins. With the two compared states relaxed and with the full k-points, this state lies 8.3 meV per Nb below parallel spins. The list leaves out further states, from −7.3 up.", "Without a U, the gap in r²SCAN of a compound with moments on an open d shell can be several times too narrow."]}}